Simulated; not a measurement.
{"material": "Pm-3m LaAlO₃(110), distorted by relaxation, on Im-3m Mo(110)", "what": "A dielectric film's permittivity, and the inverse capacitance of its ideal interface, calculated in r²SCAN+rVV10", "check_against_measurements": "The interface capacitance from this method failed its check against measurements, so it is only an ideal, abrupt interface's and shouldn't be taken for a real device's. On six measured capacitors it did worse than guessing, being about 60 m²/F too low for two of amorphous Al₂O₃, for which sapphire stood in, and from 7 too low to 9 too high for the others. The permittivities were far better than guessing, but also missed the bars that were set beforehand: the static one through a few crystals with soft modes, and the electronic one narrowly.", "cell": {"method": "Both lattices are from r²SCAN+rVV10 in VASP, and the electrode is strained to fit the film. This is the pair's smallest fit, whose faces needn't be those that would grow. The learned potential PET-MAD, with D3's dispersion, relaxed 32 placings and chose the endings and how the two lie. r²SCAN+rVV10 in our DFT code then relaxed the stack to 0.01 eV/Å, within any symmetry that it nearly had, and with the electrode's last 3 Å held where that potential left it. The DFT runs have no spin. It wasn't searched for unstable modes, and nothing tests whether the two would react.", "film": {"bulk_lattice_lengths_A": [3.775, 3.775, 3.775], "atoms": 80, "thickness_between_outer_atoms_A": 21.0, "plane_at_the_interface_before_relaxing": "2 O"}, "electrode": {"bulk_lattice_lengths_A": [3.149, 3.149, 3.149], "atoms": 30, "thickness_between_outer_atoms_A": 9.0, "plane_at_the_interface_before_relaxing": "6 Mo", "strain_in_the_plane": "−2.1% and −2.1%"}, "shortest_distance_across": "2.18 Å, from the electrode's Mo to the film's O"}, "warnings": ["Some of these results are doubtful; see the notes after them."], "definitions": "The permittivity is along the film's normal. For a film of thickness t, 1/C per area is t/(ε ε₀) plus this one interface's inverse capacitance, and a capacitor's other interface adds its own. t counts from where the film would begin if all its atoms had the density of its middle, and each Å by which that plane is moved into the film adds 11.29/ε m²/F. A negative value only means that the film acts thinner than t. The added oxide thickness is the same quantity in Å of SiO₂. The electrode's imperfect screening is included. A small part of that, the Fermi level's rise within its bands, was worked out from its levels outside the program. Here t counts from 1.55 Å above the electrode's highest atom. Our DFT code's own output counts t from the input's dielectric_boundary, midway between the two sides, and lacks that small part, so it prints another value.", "with_relaxed_ions": {"method": "r²SCAN+rVV10, on 5×4 k-points with 0.15 eV of Gaussian smearing. A charged sheet over the film draws in 3×10¹² electrons per cm², and the values come from a straight line through the potential's change in the film. The ions relax in its field, at 0 K, with the film free along its normal and in shear but clamped in its plane. Constant forces cancel those that the first relaxation left.", "program": "Our DFT code (PAW, 500 eV)", "known_error": "The permittivity was a median of 4% from measurements at room temperature, on 39 crystals, but four of the five measured above 30 came out 18 to 110% too high. The inverse capacitance failed its check, and in trials on about 40 stacks a thicker film, a tighter relaxation or an electrode's finer k-mesh moved it by up to 0.8 m²/F, but for one that then fell into another structure.", "errors_from_the_lines_bend_and_any_leak_alone": {"permittivity": 0.2, "inverse_capacitance_m2_per_F": 0.03}, "static_permittivity": 27.5, "inverse_interface_capacitance_m2_per_F": 0.2, "added_oxide_thickness_A": 0.1}, "with_frozen_ions": {"method": "r²SCAN+rVV10, on 5×4 k-points with 0.15 eV of Gaussian smearing. A charged sheet over the film draws in 3×10¹² electrons per cm², and the values come from a straight line through the potential's change in the film. The ions are frozen.", "program": "Our DFT code (PAW, 500 eV)", "known_error": "The permittivity was 5% too high on average, against 36 measured crystals. This inverse capacitance wasn't compared with measurements. A k-mesh twice as fine moved it by up to 0.3 m²/F on ten electrodes. VASP repeated it within 0.5 on five of the six stacks that had a value in both codes.", "errors_from_the_lines_bend_and_any_leak_alone": {"permittivity": 0.02, "inverse_capacitance_m2_per_F": 0.1}, "electronic_permittivity": 4.45, "inverse_interface_capacitance_m2_per_F": -1.3, "added_oxide_thickness_A": -0.4}, "bulk_crystal": {"method": "The dielectric response of the film's bulk crystal in r²SCAN+rVV10, along the film's normal, at 0 K and in a fixed cell", "program": "our DFT code", "known_error": "Against measurements, the electronic value was 5% too high on average (41 crystals). The static one was a median of 5% off (43), but up to 60% too high where a mode is soft, and over three times too high in rutile.", "pressure_at_this_lattice_GPa": 0.5, "static_permittivity": 29.5, "electronic_permittivity": 4.48}, "structure": {"about": "As relaxed above. The first 80 atoms are the film's.", "cell_in_the_plane_A": [[0.0, 5.338], [-7.55, 0.0]], "symbols": "O La Al O O O La Al O O O La Al O O O La Al O O O La Al O O O La Al O O O La Al O O O La Al O O O La Al O O O La Al O O O La Al O O O La Al O O O La Al O O O La Al O O O La Al O O O La Al O O Mo Mo Mo Mo Mo Mo Mo Mo Mo Mo Mo Mo Mo Mo Mo Mo Mo Mo Mo Mo Mo Mo Mo Mo Mo Mo Mo Mo Mo Mo", "positions_A": "-1.79 1.87 37.64; -3.67 2.86 36.69; -1.80 0.39 36.56; -3.67 5.38 36.77; -1.75 4.17 35.46; -1.88 1.45 35.11; -3.67 5.54 33.91; -1.78 2.90 33.96; -3.67 3.03 33.92; -1.84 1.65 32.53; -1.66 4.30 32.70; -3.67 2.88 31.26; -1.78 5.57 31.27; -3.67 5.42 31.32; -1.70 4.19 29.99; -1.91 1.51 29.89; -3.67 0.22 28.58; -1.78 2.89 28.60; -3.67 3.04 28.57; -1.87 1.58 27.23; -1.65 4.25 27.30; -3.67 2.88 25.91; -1.78 0.22 25.92; -3.67 0.06 25.95; -1.68 4.19 24.62; -1.90 1.52 24.55; -3.67 0.22 23.24; -1.78 2.89 23.25; -3.67 3.03 23.26; -1.88 1.60 21.85; -1.68 4.27 21.97; -3.67 2.88 20.56; -1.78 5.55 20.58; -3.67 5.44 20.58; -1.68 4.15 19.33; -1.84 1.46 19.12; -3.68 5.53 17.88; -1.78 2.94 17.95; -3.67 2.96 18.03; -1.76 4.35 16.71; -5.55 1.87 37.64; -7.44 2.85 36.73; -5.53 0.39 36.56; -7.44 5.50 36.68; -5.58 4.16 35.47; -5.45 1.45 35.10; 0.11 5.54 33.98; -5.55 2.90 33.96; -7.44 2.81 34.02; -5.50 1.65 32.52; -5.68 4.31 32.70; 0.11 2.89 31.30; -5.56 5.57 31.27; 0.11 5.69 31.23; -5.63 4.18 29.99; -5.42 1.50 29.88; 0.11 0.22 28.61; -5.55 2.89 28.60; 0.11 2.74 28.63; -5.46 1.59 27.22; -5.68 4.26 27.31; 0.11 2.89 25.94; -5.56 0.22 25.92; 0.11 0.37 25.91; -5.66 4.18 24.63; -5.44 1.51 24.54; 0.11 0.21 23.27; -5.55 2.89 23.25; 0.11 2.74 23.26; -5.45 1.61 21.84; -5.65 4.27 21.97; 0.11 2.88 20.60; -5.56 5.55 20.58; 0.11 0.36 20.60; -5.66 4.15 19.33; -5.49 1.46 19.10; 0.10 5.55 17.93; -5.56 2.94 17.93; -7.43 2.75 17.93; -5.58 4.32 16.69; -6.72 4.85 6.00; -0.43 3.97 8.19; -6.72 4.85 10.45; -0.45 3.97 12.72; -6.66 4.92 14.87; -1.69 0.41 6.00; -2.95 4.86 8.19; -1.69 0.41 10.46; -2.92 4.84 12.72; -1.76 0.41 15.02; -4.21 1.30 6.00; -5.46 0.41 8.19; -4.20 1.30 10.44; -5.46 0.40 12.70; -4.20 1.32 14.84; -6.72 2.19 6.00; -0.43 1.30 8.19; -6.73 2.18 10.45; -0.44 1.30 12.72; -6.74 2.12 14.95; -1.69 3.08 6.00; -2.95 2.19 8.19; -1.68 3.08 10.45; -2.94 2.19 12.72; -1.66 3.03 14.98; -4.21 3.97 6.00; -5.46 3.08 8.19; -4.21 3.97 10.46; -5.47 3.08 12.71; -4.29 3.90 14.95"}, "notes_on_the_results": {"warnings": ["In the film's middle, bonds have changed by 0.07 Å rms and the spacing by +0.2%. So it is no longer quite the named crystal."]}, "run_times": ["structure search with the learned potential PET-MAD and D3 (110 atoms): 327 s on 16 vCPUs (AMD EPYC).", "r²SCAN+rVV10 relaxation of the stack in our DFT code (110 atoms): 1,321 s on 16 vCPUs (AMD EPYC).", "r²SCAN+rVV10 gating of the stack with frozen ions in our DFT code (110 atoms): 987 s on 16 vCPUs (AMD EPYC).", "r²SCAN+rVV10 gating of the stack with relaxed ions in our DFT code (110 atoms): 3,448 s on 32 vCPUs (AMD EPYC).", "r²SCAN+rVV10 dielectric response of the bulk crystal in our DFT code (5 atoms): 20 s on 16 vCPUs (AMD EPYC)."]}